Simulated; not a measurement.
{"formula": "P4ON6", "space_group": "Pnnm", "property": "point defect", "of": {"defect": "O vacancy"}, "method": {"name": "r²SCAN supercell at one k-point, searched from several starting structures in PBEsol, corrected for its size, and set against HSE06's band edges", "program": "VASP 6.6.1, with our DFT code for the band edges and the permittivity, and pydefect 0.10.1 for the correction", "known_error": "Seven anion vacancies' levels were 0.6 eV from measured ones on average; formation energies were 0.5 eV off for Schottky and Frenkel pairs, nearly all in halides, and a like calculation of neutral oxygen vacancies was 0.8 eV off."}, "notes": ["Charges from +2 to −2 were calculated, in a supercell of 88 atoms whose images lie 11.5 Å apart. There, at one mean-value k-point, away from Γ, VASP relaxed 13 defect structures with PBEsol, and then, with r²SCAN, the best at each charge that the defect held. A relaxation stops, often at its first step in the second functional, once it is predicted to gain under 4 meV more in the first or 8 meV in the second, and that gain is counted. One that runs out of steps may have up to 50 meV left. The size correction (after Kumagai and Oba) uses a static permittivity of 6.0 to 7.6 by axis.", "The remaining notes are on the crystal's structure and ground state.", "The gap in r²SCAN is typically 20 to 30% too narrow, by our tests."], "caution": "Some of these results are doubtful; see the notes after them.", "values": {"host_band_gap_eV": 6.02, "stable_charges": [2, 0, -1, -2], "further_charges_may_be_stable": true, "transition_levels": [{"charges": "+2/0", "above_valence_band_eV": 1.26, "below_conduction_band_eV": 4.76}, {"charges": "0/-1", "above_valence_band_eV": 4.09, "below_conduction_band_eV": 1.93}, {"charges": "-1/-2", "above_valence_band_eV": 4.45, "below_conduction_band_eV": 1.57}], "formation_energy_with_fermi_level_at_valence_band_top_eV": {"+2": -1.04, "+1": 0.62, "0": 1.47, "-1": 5.56, "-2": 10.01}, "formation_energy_with_fermi_level_in_mid_gap_eV": 1.47, "growth_for_these_energies": {"chemical_potentials_from_elements_at_0_K_eV": {"O": -3.17}, "in_equilibrium_with": ["elemental P", "solid PON from the Materials Project"]}, "unpaired_electrons": {"+2": 0, "0": 0, "-1": 1, "-2": 0}, "capture_of_a_carrier": {"charge_before": -1, "captures": "hole", "zero_phonon_line_eV": 4.09, "relaxation_energy_eV": 1.2, "mean_phonon_energy_meV": 75, "huang_rhys_factor": null, "classical_barrier_to_nonradiative_capture_eV": 1.74, "emission_peak_if_radiative_eV": 2.89, "emission_width_at_300_K_eV": 0.74}}, "structure": {"cell": {"a": 6.115, "b": 6.859, "c": 6.839}, "sites": [["P", "4e", 0, 0, 0.1859], ["P", "4g", 0.2057, 0.36, 0], ["O", "2c", 0, 0.5, 0], ["N", "4g", 0.1021, 0.137, 0], ["N", "8h", 0.1754, 0.8795, 0.2986]], "relaxed_in": "r²SCAN", "starting_structure": "a calculated one from the Materials Project"}, "ground_state": {"method": "r²SCAN", "program": "our DFT code", "energy_above_hull_meV_per_atom": 0, "magnetic_order": "none"}, "notes_on_the_results": {"notes": ["Aligned by the mean electrostatic potential, HSE06's valence-band top lies 0.65 eV below r²SCAN's, and its conduction-band bottom 0.26 eV above r²SCAN's, whose gap is 5.11 eV with the supercell's settings. Unless it is said below, a deep level stays put while those edges move, so its depth changes by that edge's shift.", "The level (+2/0) takes more than one electron at once (negative U), and there the charge +1 lies 0.41 eV higher.", "At a charge of +2, its 2 nearest P (at first 1.58 Å away) move about 0.5 Å outwards. At a charge of 0, its 2 nearest P (at first 1.58 Å away) move about 0.3 Å inwards. At a charge of −1, with one unpaired electron and 60% of the atoms' spin on two P, its 2 nearest P (at first 1.58 Å away) move about 0.1 Å inwards. At a charge of −2, its 2 nearest P (at first 1.58 Å away) move by under 0.05 Å on average.", "By these energies the crystal can't form from N₂ and O₂ at 1000 K and 1 bar (−1.03 eV for N and −1.10 eV for O), so the growth that needs the least of those gases is taken, whether or not it is the best.", "At a charge of −1 the defect can capture a hole from the valence-band top, which frees 4.09 eV. The atoms then move, by 4.1 amu^½ Å in mass-weighted distance, and give 1.20 eV to phonons, so the emission peaks at 2.89 eV. Of that relaxation, 0.26 eV is the correction for the cell's size, mostly for the ions' polarisation beyond it. The motion and its forces are only those within the cell. By the forces that set off that motion, the phonons' mean energy is 75 meV, and so the Huang–Rhys factor is 16. That makes the band 0.70 eV wide at half its height in the cold, and 0.74 eV at 300 K. The two states' parabolas cross 1.7 eV up, which is the classical barrier to capture without light. Any error in HSE06's gap passes into these energies. Stiff modes rule the phonons' mean energy, and far softer ones the atoms' motion, so that Huang–Rhys factor can't be trusted. The hole is taken from its band's edge, though by this method it first traps itself in this crystal, by 0.50 eV, which would lower the zero-phonon line by as much. In our tests in GaN, this method's emission peaks were 0.15 to 0.9 eV too low.", "With the Fermi level at the conduction-band bottom, N on O's site and a distant vacancy of N together cost 3.1 eV less, so there this vacancy may turn into such a pair.", "With the Fermi level less than 0.52 eV above the valence-band top, or less than 1.01 eV below the conduction-band bottom, its energy is below zero, so it would form until it had pushed the Fermi level back.", "HSE06 often makes so wide a gap too narrow, by a few tenths of an eV or, in the widest, by over 2 eV, so levels may lie further from one edge or both than is given, and one just inside the true gap may be missed. The edges' error also passes into the formation energies of charged states, and of those with a shallow or localised carrier."]}, "run_times": {"this_property": ["Our DFT code, r²SCAN single point (22 atoms, 36 k-points): 8 s on 4 vCPUs (AMD EPYC).", "Our DFT code, HSE06 single point with band energies (22 atoms, 3×3×3 k-mesh, bands at 7 k-points): 84 s on 16 vCPUs (AMD EPYC).", "Our DFT code, r²SCAN single point with band energies (22 atoms, 90 k-points, bands at 4 k-points): 13 s on 4 vCPUs (AMD EPYC).", "Our DFT code, r²SCAN DFPT Γ-point phonons, permittivity and Born charges with their ground state (22 atoms, 36 k-points, further k-points of its own for the field's response): 30 s on 16 vCPUs (AMD EPYC).", "pydefect, finite-size charge corrections, 15 runs: 2 to 3 s each on 4 vCPUs (AMD EPYC), summing to 34 s.", "Its runs, timed or not, include those on the perfect crystal, and any on an element, but not those behind its hull of competing phases."]}}